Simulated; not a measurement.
{"formula": "Si2SeS3", "space_group": "Cm", "property": "electric field gradients and quadrupole couplings", "method": {"name": "r²SCAN+rVV10", "program": "dft", "known_error": "In our tests on 74 crystals, 83 quadrupole couplings of various elements lay typically 10% from the measured ones, and within 25% four times in five, though small ones can be far off."}, "notes": ["The gradients are for atoms at rest. Vzz is the tensor's principal value of largest size. A coupling is the size of eQVzz/h, for the isotope's tabulated quadrupole moment Q (Stone, IAEA, INDC(NDS)-0833, 2021). A site's number counts its element's sites in the structure's order.", "The remaining notes are on the crystal's structure and ground state.", "The gap in r²SCAN+rVV10 is typically 20 to 30% too narrow, by our tests."], "structure": {"cell": {"a": 11.173, "b": 5.597, "c": 5.618, "beta": 119.97}, "sites": [["Si", "4b", 0, 0.2472, 0], ["Se", "2a", 0.3722, 0, 0.6461], ["S", "2a", 0.1181, 0, 0.9115], ["S", "2a", 0.6164, 0, 0.3186], ["S", "2a", 0.8865, 0, 0.1012]], "relaxed_in": "r²SCAN+rVV10", "starting_structure": "a calculated one from the Open Quantum Materials Database"}, "values": {"sites": {"Si": {"Vzz_1e21_V_per_m2": -0.4, "asymmetry": 0.66}, "Se": {"Vzz_1e21_V_per_m2": -31.7, "asymmetry": 0.41}, "S1": {"Vzz_1e21_V_per_m2": -12.6, "asymmetry": 0.63, "Vzz_axis": "at 90° to its shortest bond (to Si)", "isotope": "33S", "quadrupole_coupling_size_MHz": 21.2, "highest_NQR_line_MHz": 11.3}, "S2": {"Vzz_1e21_V_per_m2": -12.7, "asymmetry": 0.67, "Vzz_axis": "at 90° to its shortest bond (to Si)", "isotope": "33S", "quadrupole_coupling_size_MHz": 21.4, "highest_NQR_line_MHz": 11.5}, "S3": {"Vzz_1e21_V_per_m2": -12.6, "asymmetry": 0.64, "Vzz_axis": "at 89° to its shortest bond (to Si)", "isotope": "33S", "quadrupole_coupling_size_MHz": 21.1, "highest_NQR_line_MHz": 11.2}}}, "ground_state": {"method": "r²SCAN+rVV10", "program": "dft", "energy_above_hull_meV_per_atom": 13, "magnetic_order": "none"}, "notes_on_the_results": {"notes": ["By Löwdin's projections, S1's p orbital along the axis of Vzz holds 1.76 electrons, and the two across it 1.39 each on average; S2's p orbital along the axis of Vzz holds 1.76 electrons, and the two across it 1.39 each on average; S3's p orbital along the axis of Vzz holds 1.76 electrons, and the two across it 1.39 each on average. These counts move charge from anions to cations, so they compare only between sites with like neighbours, and to about 0.03 electron. They can explain a change of tens of percent in a gradient, but no smaller one."]}, "run_times": {"this_property": ["r²SCAN+rVV10 single point with electric field gradients (6 atoms, 245 k-points): 12 s on 4 vCPUs (AMD EPYC).", "r²SCAN+rVV10 single point (6 atoms, 245 k-points): 14 s on 4 vCPUs (AMD EPYC).", "Together these used 1.7 vCPU-minutes."]}}